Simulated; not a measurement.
{"formula": "CaNb2S4", "space_group": "Pbcm", "property": "band gap under pressure", "method": {"name": "r²SCAN, from cells of slightly less and more volume with the shape and atoms relaxed, at 0 K", "program": "dft", "known_error": "In our tests of r²SCAN on nine mostly stiff crystals without moments, the gap's dE/d ln V was on average 1.0 eV from the measured one and its dE/dP 7 meV per GPa, though a soft crystal's error per GPa can be many times that."}, "caution": "Some of these results are doubtful; see the notes after them.", "structure": {"cell": {"a": 5.851, "b": 14.197, "c": 6.751}, "sites": [["Ca", "4d", 0.1826, 0.0025, 0.25], ["Nb", "4c", 0.3366, 0.25, 0], ["Nb", "4d", 0.1689, 0.7499, 0.25], ["S", "4d", 0.4949, 0.6401, 0.25], ["S", "4d", 0.5025, 0.8601, 0.25], ["S", "8e", 0.0002, 0.1397, 0.5006]], "relaxed_in": "r²SCAN", "starting_structure": "a guess, made by putting other elements into another crystal's structure, and relaxing or resizing it with learned potentials"}, "values": {"gap_slope_with_pressure_meV_per_GPa": 4.4, "gap_slope_with_log_volume_eV": -0.38, "least_direct_gap_slope_with_log_volume_eV": -0.48, "hydrostatic_bulk_modulus_GPa": 86.4}, "ground_state": {"method": "r²SCAN", "program": "dft", "energy_above_hull_meV_per_atom": 0, "band_gap_eV": 0.76, "magnetic_order": "none"}, "notes_on_the_results": {"notes": ["With 2% less and more volume (steps of 0.02 in ln V), and the shape and atoms relaxed, the pressure changes by +1.80 and −1.65 GPa, which is a bulk modulus of 86.4 GPa. Each 1% of volume changes a by 0.29%, b by 0.41% and c by 0.31%.", "The r²SCAN gap changes by +6 meV when squeezed and by −9 meV when stretched, so dE/d ln V is −0.38 eV and dE/dP is 4.4 meV per GPa.", "The least direct gap changes by +8 meV when squeezed and by −11 meV when stretched, so its dE/d ln V is −0.48 eV and its dE/dP is 5.6 meV per GPa.", "A slope of under 1 eV in the volume is within the method's error, so even its sign is unsure.", "The remaining notes are on the crystal's structure and ground state.", "At its size, the gap in r²SCAN is typically 20 to 40% too narrow, by our tests, and can be under half the real one."]}, "run_times": {"this_property": ["r²SCAN relaxation in a fixed cell, 6 runs (28 atoms, 80 k-points): from 24 s (3 steps) to 44 s (4 steps) on 16 vCPUs (AMD EPYC), summing to 2.9 min.", "r²SCAN single point with band energies, 3 runs (28 atoms, 48 k-points, bands at 47 k-points): 18 to 24 s each on 16 vCPUs (AMD EPYC), summing to 66 s.", "Together these used 65 vCPU-minutes."]}}